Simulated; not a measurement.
{"formula": "FeCoSn2", "space_group": "P2/m", "property": "surface energy and work function", "of": {"face": "(1 0 1)", "termination": "half a plane of Sn, with half a plane of Fe at 0.09 Å, half a plane of Sn at 0.18 Å and 2 Sn at 1.64 Å beneath it as cut"}, "method": {"name": "r²SCAN on a slab", "program": "dft", "known_error": "In our r²SCAN tests on four faces of Fe and Ni, work functions were 0.25 to 1.0 eV too low, and Fe's mean surface energy matched measurement; other magnets' are untested."}, "notes": ["The surface stress is rough: in our test on one face of a metal, it went from 0.8 to 1.9 N/m with the mesh and the thickness.", "The moments are sizes, for each element's outermost atoms, however deep those lie. Each is within a sphere whose radius is about 0.4 of its atom's shortest bond, so a change in that bond at the face changes the value by that alone.", "The cut isn't flat, but goes round some atoms.", "The slab is bare and stoichiometric. A learned potential (PET-OMat) chose its cut and starting positions, from which r²SCAN relaxed it. A reconstruction may have been missed, and no other thickness was tried.", "The values leave out spin–orbit coupling.", "The remaining notes are on the crystal's structure and ground state.", "r²SCAN puts the magnetic metals Cr, Fe and Co too low in energy beside many of their compounds, so one that has been made can seem unstable, most of all where that element is among its competing phases. r²SCAN puts grey tin, the reference for Sn, about 0.1 eV per atom too far below white tin, the metal (against the real difference in Mehl et al., arXiv:2010.07168). So a metal's formation energy can be about 0.1 eV too high for each Sn atom, as our fit to measured intermetallics also finds, with a wide scatter. That changes its energy above the hull only where elemental Sn is a competing phase.", "r²SCAN can give a metal moments that are too large, or that the real one lacks, and can choose the wrong order."], "caution": "Some of these results are doubtful; see the notes after them.", "values": {"surface_energy_J_per_m2": 1.05, "work_function_eV": 4.31, "tensile_surface_stress_averaged_over_directions_N_per_m": 1.5, "outer_atoms_move_out_from_slab_middle_A": {"Sn": 0.01}, "moment_within_spheres_of_topmost_atoms_μB": {"Fe": 2.8, "Co": 1.38}, "their_moment_within_spheres_in_the_crystal_μB": {"Fe": {"least": 2.45, "greatest": 2.83}, "Co": 1.22}}, "structure": {"cell": {"a": 5.176, "b": 4.36, "c": 9.415, "beta": 92.11}, "sites": [["Fe", "1a", 0, 0, 0], ["Fe", "1c", 0, 0, 0.5], ["Fe", "1d", 0.5, 0, 0], ["Co", "1g", 0.5, 0, 0.5], ["Co", "2m", 0.225, 0, 0.7443], ["Sn", "2m", 0.2703, 0, 0.2501], ["Sn", "2n", 0.2444, 0.5, 0.9079], ["Sn", "2n", 0.2599, 0.5, 0.586]], "relaxed_in": "r²SCAN", "starting_structure": "a calculated one from the Materials Project", "slab": {"atoms": 72, "thickness_A": 13.4, "surface_cell": {"a": 8.72, "b": 10.91, "gamma": 90.0}}}, "ground_state": {"method": "r²SCAN", "program": "dft", "energy_above_hull_meV_per_atom": 178, "magnetic_order": "antiferromagnetic"}, "notes_on_the_results": {"notes": ["The slab was started in the crystal's magnetic order, and no other was tried, but the spins of some Co atoms near a face turned over.", "The cut breaks 10.5 Fe–Sn (2.67 to 2.69 Å), 6.3 Co–Sn (2.57 to 2.61 Å), 6.3 Fe–Co (2.54 to 2.75 Å), 4.2 Sn–Sn (3.09 to 3.11 Å) and 2.1 Fe–Fe (2.59 Å) bonds per nm², for the two new faces together.", "The remaining notes are on the crystal's structure and ground state.", "Against the structure on which the magnetic orders were first compared, the lowest one's relaxation strains the crystal by up to 1.7% and shifts atoms by up to 0.09 Å."]}, "run_times": {"this_property": ["The learned potential PET-OMat, first guess at the structure, which DFT may not use (24 atoms): 13 s on 4 vCPUs (Intel Xeon).", "The learned potential PET-OMat, screening and relaxations of candidate slabs, 4 runs (at most 96 atoms): from 50 s (1 face) to 4.0 min (14 faces) on 16 vCPUs, summing to 8.2 min.", "r²SCAN relaxation in a fixed cell, 5 runs (spin-polarised, cell with vacuum): from 5.4 min (48 atoms, 35 k-points, 5 steps) to 38 min (72 atoms, 20 k-points, 11 steps) on 16 vCPUs, summing to 72 min.", "r²SCAN single point, 7 runs (spin-polarised): from 1.8 min (24 atoms, 525 k-points) to 15 min (72 atoms, 35 k-points, cell with vacuum) on 16 vCPUs, summing to 48 min.", "r²SCAN single point (24 atoms, 546 k-points, spin-polarised): 7 s on one H100 GPU.", "Together these used 34 vCPU-hours and 7 s of an H100.", "These runs were for 5 cuts of its faces together."]}}